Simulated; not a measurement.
{"formula": "SmAu2Si2", "space_group": "I4/mmm", "property": "optical response and colour of a metal", "method": {"name": "r²SCAN", "program": "our DFT code", "known_error": "In our tests on 21 metals, its reflectance near 633 nm missed the measured one by 4 percentage points in the median, but by 19 to 28 in copper, TiN and AuAl₂, and in an earlier test by 38 in VN."}, "notes": ["The spectrum is that of independent particles, without local fields or spin–orbit coupling. The free electrons' damping isn't calculated, but taken as 0.1 eV. The transitions between bands are smeared by 0.1 eV, and their lifetimes, which would smooth peaks and dips, are left out.", "A reflectance is a flat surface's at normal incidence, and the colour is that of its mirror reflection in daylight. They and ε are means over polarisations. The film is free-standing and has that mean ε, and the sunlight is AM1.5G. The sphere is far smaller than the wavelength, and a value for a range is a mean over photon energy. The dip is the lowest clear local minimum from 390 to 750 nm, and its place is only rough.", "r²SCAN puts the filled d bands of Au too high, so any transitions from them begin too low, in a true metal by some tenths of an eV. The 4f electrons of Sm are held in the core, so every transition from or to them is missing.", "The lowest plasmon is taken as the first energy at which ε₁ rises through zero with an ε₂ under 2, or under 5 if that zero is sharp. The strongest peak of energy loss can lie far higher. Over 8 eV ε₁ often grazes zero, so the plasmon can be many eV wide, and another zero could have counted. Its energy hasn't been tested against measurement.", "The remaining notes are on the crystal's structure and ground state.", "Sm is calculated as trivalent, with its 4f electrons held in the core, so their moment and levels are left out. Its PAW file is pslibrary's, regenerated with an added f projector that was set by agreement with VASP.", "The ground state's values with spin–orbit coupling are our DFT code's without it, plus the changes that VASP finds in r²SCAN, since our DFT code can't add it with our PAW files that hold 4f electrons in the core."], "values": {"unscreened_plasma_energy_of_free_electrons_eV": 5.15, "polarisation_of_plasmon_and_onset": "none, as they are those of the mean ε", "lowest_plasmon_eV": 15.26, "interband_onset_eV": 0.31, "reflectance_percent": {"450 nm": 50, "550 nm": 49, "633 nm": 49, "650 nm": 49}, "permittivity_at_633_nm": {"ε1": 4.1, "ε2": 17}, "dip_in_reflectance": {"wavelength_nm": 630, "reflectance_percent": 49}, "interband_ε2": {"0.5 eV": 5.4, "0.75 eV": 22, "1 eV": 27, "1.25 eV": 26, "1.5 eV": 21, "2 eV": 17, "3 eV": 18, "5 eV": 6.8}, "colour_CIELAB": {"L*": 76, "a*": 0, "b*": -1, "C*": 1}, "sunlight_absorbed_by_an_opaque_piece_percent": 45, "daylight_through_a_10_nm_film_percent": 25, "width_of_hyperbolic_range_eV": 0.0, "absorption_of_a_small_sphere_in_water_um2_per_um3": {"400 to 700 nm": 13, "700 to 1350 nm": 6.1}, "mean_interband_ε2_from_800_to_2500_nm": 22}, "structure": {"cell": {"a": 4.28, "c": 10.207}, "sites": [["Sm", "2a", 0, 0, 0], ["Au", "4d", 0, 0.5, 0.25], ["Si", "4e", 0, 0, 0.3866]], "relaxed_in": "r²SCAN", "starting_structure": "a calculated one from the Materials Project"}, "ground_state": {"method": "r²SCAN", "program": "our DFT code", "energy_above_hull_meV_per_atom": 0, "magnetic_order_without_4f_moments": "none"}, "notes_on_the_results": {"notes": ["The free electrons' plasma energy is 5.15 eV (5.1 across c and 5.2 along c). The mean ε₁ first rises through zero at 1.65 eV, but with an ε₂ of 19 that is too damped to count as a plasmon. The lowest zero that is sharp, or has little loss, is the plasmon at 15.26 eV.", "Up to 8 eV, the mean ε₂ of the transitions between bands has a local peak of 27 at 1.0 eV. It first reaches 1 at 0.31 eV. A clear window, in which it stays under 1 just above the plasmon, is looked for only where the plasmon lies under 5 eV.", "At 633 nm, by axis, ε is 6.3 + 18i across c and −0.42 + 17i along c. Depending on the polarisation, it reflects 47% across c and 51% along c, a contrast of 4 points.", "The absorption of a small sphere of it in water has no strong, clear peak between 0.5 and 5 eV, but rises to 71 μm² per μm³ by 5 eV. The sphere's plasmon needs ε₁ near −3.5 and a small ε₂.", "From 1.44 eV to 2.00 eV, ε₁ is negative for one polarisation and positive for another, and that is the widest of several such stretches. But to count as hyperbolic it has to be larger in size than ε₂ in both, and no such range is 0.05 eV wide. Within that stretch it comes nearest at 1.72 eV, where ε is 3.8 + 17i across c and −4.1 + 19i along c."]}, "run_times": {"this_property": ["Our DFT code, r²SCAN single point with independent-particle optics (5 atoms, 600 k-points, 33 empty bands): 2.4 min on 4 vCPUs (AMD EPYC)."]}}